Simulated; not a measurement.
{"formula": "Ag6Zn3Al2", "space_group": "R-3m", "property": "relaxed structure and formation energy", "method": {"name": "r²SCAN", "program": "dft", "known_error": "On alloys and other crystals with few anions or none in our tests, it missed measured formation enthalpies by 0.05 eV per atom and volumes by 1.5% on average. Its competing phases and elements may have used any of our builds. Put on one zero, their energies agreed within 0.13 meV per atom in nine of ten, but about one magnetic run in fifty ended in another state."}, "notes": ["A learned potential took the relaxation's first steps, and DFT finished it. No distortion of lower symmetry was looked for, except any that an order of spins or orbitals brings, so the crystal may be unstable against one.", "The hull is built from a list of measured and predicted phases of these elements, in the same method. Most of those were relaxed by a learned potential and then loosely by DFT, which in a few left the potential's cell as it was.", "In our tests the cohesive energies of 22 transition metals missed by 0.4 eV per atom on average, and a compound carries its elements' errors in proportion.", "The states at the Fermi level are averaged over about 0.1 eV.", "A label such as Ag1 counts that element's sites, in the structure's order.", "The formation energy is relative to fcc Ag, hcp Zn and fcc Al.", "Our list of phases has no other structure of this formula, so none was compared."], "structure": {"cell": {"a": 2.88, "c": 73.993}, "sites": [["Ag", "6c", 0, 0, 0.09], ["Ag", "6c", 0, 0, 0.183], ["Ag", "6c", 0, 0, 0.3633], ["Zn", "3a", 0, 0, 0], ["Zn", "6c", 0, 0, 0.2735], ["Al", "6c", 0, 0, 0.4537]], "relaxed_in": "r²SCAN", "before_relaxation": {"source": "a calculated one from the Alexandria database", "space_group": "R-3m", "cell": {"a": 2.925, "c": 74.276}, "sites": [["Ag", "6c", 0, 0, 0.0904], ["Ag", "6c", 0, 0, 0.1831], ["Ag", "6c", 0, 0, 0.3635], ["Zn", "3a", 0, 0, 0], ["Zn", "6c", 0, 0, 0.2733], ["Al", "6c", 0, 0, 0.4539]]}}, "values": {"formation_energy_eV_per_atom": -0.016, "energy_above_hull_meV_per_atom": 39, "cohesive_energy_eV_per_atom": 2.64, "band_gap_eV": 0.0, "states_at_fermi_level_per_eV_per_atom": 0.3, "unenhanced_sommerfeld_coefficient_mJ_per_K2_per_mol_of_atoms": 0.71, "density_g_per_cm3": 8.41, "volume_Å3_per_atom": 16.1, "magnetic_order": "none", "dimensions_of_bonding": 3, "is_polar": false, "nearest_neighbours_Å": {"Ag–Al": 2.77, "Ag–Zn": 2.77}, "neighbours": {"Ag1": "3 Zn at 2.78 Å, 3 Al at 2.80 Å and 6 Ag at 2.88 Å [cuboctahedron]", "Ag2": "3 Al at 2.77 Å and 9 Ag (6 at 2.88 and 3 at 2.94 Å) [cuboctahedron]", "Ag3": "6 Zn at 2.77 Å and 6 Ag at 2.88 Å [cuboctahedron]", "Zn1": "6 Ag at 2.77 Å and 6 Zn at 2.88 Å [cuboctahedron]", "Zn2": "6 Ag (3 at 2.77 and 3 at 2.78 Å) and 6 Zn at 2.88 Å [cuboctahedron]", "Al": "6 Ag (3 at 2.77 and 3 at 2.80 Å) and 6 Al at 2.88 Å [cuboctahedron]"}, "lowest_mixture_of_other_formulas": [{"formula": "Ag3Al", "space_group": "R3", "share_of_atoms": 0.455, "formation_energy_eV_per_atom": -0.064, "structure_is_from": "the Materials Project"}, {"formula": "AgZn2", "space_group": "Fd-3m", "share_of_atoms": 0.409, "formation_energy_eV_per_atom": -0.048, "structure_is_by_analogy": true}, {"formula": "AgAl", "space_group": "Pmmn", "share_of_atoms": 0.136, "formation_energy_eV_per_atom": -0.043, "structure_is_from": "Alexandria"}], "energy_above_that_mixture_meV_per_atom": 39}, "notes_on_the_results": {"notes": ["No lower state came from starting with parallel or opposed spins."]}, "run_times": {"relaxation_and_ground_state": ["The learned potential PET-MAD, first guess at the structure, which DFT may not use (11 atoms): 10 s on 4 vCPUs (Intel Xeon).", "r²SCAN single point, 10 runs (11 atoms): from 8 s (256 k-points, light settings) to 24 s (256 k-points, spin-polarised, light settings) on 4 vCPUs (AMD EPYC), summing to 2.3 min.", "r²SCAN single point, 3 runs (22 atoms, spin-polarised, light settings): from 17 s (169 k-points) to 32 s (200 k-points) on 16 vCPUs (AMD EPYC), summing to 77 s.", "r²SCAN relaxation (11 atoms, 256 k-points, 5 steps): 11 s on 16 vCPUs (AMD EPYC).", "r²SCAN single point with band energies (11 atoms, 361 k-points, bands at 136 k-points): 12 s on 16 vCPUs (AMD EPYC).", "Together these used 37 vCPU-minutes."]}}